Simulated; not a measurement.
{"formula": "Fe2P", "space_group": "Amm2", "property": "relaxed structure and ground state", "method": {"name": "HSEsol", "program": "dft", "in_general": "The crystal is relaxed with density functional theory in a plane-wave PAW code, using HSEsol, a hybrid of PBEsol with a quarter of exact exchange at short range, with spin. DFT starts from a learned potential's guess (PET-MAD or PET-OMat) where that lies near the starting structure, and from the starting structure too where the guess goes far. A few collinear magnetic orders are tried wherever a moment survives, and the relaxation keeps the starting symmetry unless such an order lowers it. All this is at 0 K, for perfectly ordered crystals, without zero-point energy, spin–orbit coupling, a Hubbard U or long-range dispersion forces. Here r²SCAN relaxes each crystal first and searches its magnetic orders. HSEsol then relaxes it again on a coarser k-mesh, and its energy is corrected to the usual mesh by the change that r²SCAN shows between the two. In HSE06, where we tested it, that leaves an error of about 2 meV per atom in an insulator, and up to 20 in a metal. Where both functionals give a crystal no moments and a gap of over 0.15 eV, and r²SCAN shows that the coarser mesh displaces its structure, that is corrected in the same way.", "caveats": ["In a magnetic alloy or element, HSEsol has several states of the d orbitals, and one of lower symmetry may lie below this one. In our tests in HSE06 one did in four of eight such metals, by 0.04 to 0.21 eV per atom.", "HSEsol keeps HSE06's screening length, which HSE06's authors chose partly by its agreement with 13 solids' measured band gaps."]}, "notes": ["HSEsol began from r²SCAN's result, and ran on a coarser k-mesh. Its energy is corrected to the usual mesh by the change that r²SCAN shows between the two, which in a metal leaves it uncertain by 5 to 20 meV per atom."], "caution": "Some of these results are doubtful; see the notes after them.", "structure": {"cell": {"a": 3.322, "b": 10.688, "c": 6.113}, "sites": [["Fe", "2a", 0, 0, 0], ["Fe", "2b", 0.5, 0, 0.3246], ["Fe", "4d", 0, 0.1908, 0.3546], ["Fe", "4e", 0.5, 0.1351, 0.7108], ["P", "2a", 0, 0, 0.5969], ["P", "4e", 0.5, 0.1683, 0.0732]], "relaxed_in": "HSEsol", "starting_structure": "a measured one from the Crystallography Open Database", "before_relaxation": {"space_group": "P-62m", "cell": {"a": 5.868, "c": 3.458}, "sites": [["Fe", "3f", 0.404, 0, 0], ["Fe", "3g", 0.745, 0, 0.5], ["P", "1a", 0, 0, 0], ["P", "2d", "1/3", "2/3", 0.5]]}}, "values": {"volume_Å3_per_atom": 12.06, "density_g_per_cm3": 6.55, "formation_energy_eV_per_atom": -0.276, "band_gap_eV": 0.0, "magnetic_order": "antiferromagnetic", "net_spin_moment_μB_per_formula_unit": 0.0, "largest_atomic_spin_moment_μB": 2.99}, "measured": ["Measured at 295 K, in space group P-62m: a = 5.868 Å and c = 3.458 Å (Fujii et al., Journal of the Physical Society of Japan, 1979; COD 9012615). The relaxed volume is 5.2% larger. The relaxed crystal is less symmetric than the measured one: its cell's shape differs by strains of up to 5.7%, and its atoms are displaced by up to 0.17 Å."], "notes_on_the_results": {"notes": ["Relaxed Fe₂P: space group Amm2, 9 atoms in the primitive cell, 12.06 Å³ per atom, 6.55 g/cm³", "The crystal began in space group P-62m with 9 atoms in the primitive cell, and lost some of that symmetry.", "Neighbours: Fe1 has 5 P (1 at 2.46 and 4 at 2.49 Å) and 6 Fe (2 at 2.59 and 4 at 2.82 Å). Fe2 has 4 P (2 at 2.35 and 2 at 2.37 Å) and 8 Fe (2 at 2.59, 4 at 2.64 and 2 at 2.77 Å) [FeP₄ tetrahedron, angles 90 to 117°]. Fe3 has 5 P (2 at 2.40, 1 at 2.52 and 2 at 2.61 Å) and 6 Fe (4 at 2.64 and 2 at 2.80 Å). Fe4 has 4 P (1 at 2.24, 1 at 2.26 and 2 at 2.31 Å) and 8 Fe at 2.64 to 2.89 Å [FeP₄ tetrahedron, angles 92 to 118°]. P1 has 9 Fe at 2.31 to 2.52 Å. P2 has 9 Fe at 2.24 to 2.61 Å.", "Formation energy: −0.276 eV per atom, from ferromagnetic bcc Fe (space group Im-3m) and black P (space group Cmce; measured enthalpies usually start from red P or else from white P, which lies higher).", "Magnetism: antiferromagnetic, with no net moment. Spins are parallel out to 2.64 Å, and opposed in all of the Fe2–Fe4 pairs at 2.77 Å and in all of the Fe3–Fe4 pairs at 2.80 Å. The moments within atomic spheres, whose radii are about 0.4 of each atom's shortest bond and so grow with it, are Fe1 ±2.96, Fe3 ±2.99, Fe2 ±2.77, Fe4 ±2.61, P1 ±0.04 μB. r²SCAN puts a state with other moments lower, but this is the lowest that HSEsol reached. In r²SCAN itself, the best order with opposed spins lies 35 meV per Fe above parallel spins.", "A second start, with a U on the open shells, didn't converge in at least one of the states that were compared. So a lower state may have been missed, which can lie 0.2 eV per atom below this one. In a magnetic alloy or element, HSEsol has several states of the d orbitals, and one of lower symmetry may lie below this one. In our tests in HSE06 one did in four of eight such metals, by 0.04 to 0.21 eV per atom.", "r²SCAN had relaxed the crystal to 10.95 Å³ per atom.", "Band gap (HSEsol): none, so it is a metal. The run keeps the crystal's symmetry, so it would miss a gap that needs orbitals or charges to order."]}, "run_times": {"this_calculation": ["r²SCAN single point, 16 runs (9 atoms): from 10 s (360 k-points, light settings) to 69 s (1,215 k-points, spin-polarised) on 4 vCPUs, summing to 7.8 min.", "r²SCAN single point, 4 runs (18 atoms, spin-polarised): from 7 s (180 k-points, light settings) to 30 s (396 k-points) on 16 vCPUs, summing to 80 s.", "r²SCAN single point (18 atoms, 750 k-points, spin-polarised): 4 s on one H100 GPU.", "r²SCAN relaxation, 3 runs (9 atoms, spin-polarised): from 46 s (396 k-points, 10 steps) to 83 s (396 k-points, 8 steps) on 4 vCPUs (Intel Xeon), summing to 3.0 min.", "r²SCAN relaxation, 2 runs (18 atoms, spin-polarised): 44 s (210 k-points, 7 steps) and 2.0 min (294 k-points, 11 steps) on 16 vCPUs (AMD EPYC).", "r²SCAN single point, 2 runs (spin-polarised, light settings): 96 s (18 atoms, 180 k-points) and 3.0 min (9 atoms, 360 k-points) on 4 vCPUs.", "r²SCAN single point, 2 runs (18 atoms, 180 k-points, spin-polarised, light settings): 2.0 to 3.2 min each on 16 vCPUs (Intel Xeon).", "HSEsol single point, 2 runs (9 atoms, 288 k-points, spin-polarised): 3.3 to 5.8 min each on 16 vCPUs (Intel Xeon).", "HSEsol single point (18 atoms, 144 k-points, spin-polarised): 17 min on 32 vCPUs (AMD EPYC).", "HSEsol single point, with its SCF unconverged, 2 runs (18 atoms, 144 k-points, spin-polarised): 4.9 to 9.5 min each on 32 vCPUs (Intel Xeon).", "HSEsol relaxation (18 atoms, 144 k-points, spin-polarised, 10 steps): 82 min on 32 vCPUs (AMD EPYC).", "HSEsol relaxation (9 atoms, 288 k-points, spin-polarised, 6 steps): 14 min on 16 vCPUs (Intel Xeon).", "Together these used 70 vCPU-hours and 4 s of an H100."]}}